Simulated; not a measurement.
{"formula": "C24H24N2O8", "space_group": "P-1", "property": "orbital make-up of the electronic states", "method": {"name": "r²SCAN+rVV10, with Löwdin's projections of the states", "program": "our DFT code", "known_error": "In our tests on 61 crystals, our DFT code and VASP agreed within 0.05 eV on a centre and 1 point on a share nine times in ten, but another choice of orbitals often changes a share by 10 to 60% of itself, and typically moves a centre by 0.1 eV, or by 0.3 for an early metal's d and 0.7 for a metal's p."}, "notes": ["Our DFT code projects the states on free atoms' orbitals, made orthogonal by Löwdin's method, and our own script averages over energy, so counts and shares are approximate.", "A shell's centre is the mean energy of the middle 80% of its filled states, over all its element's atoms, and its marks are the means around their 10% and 90% points. Its count includes its share of the bonds, so a formally empty shell has one too.", "Energies are from the valence-band top, and states are counted down to −12 eV. A shell may have gaps between its marks, so its centre is a mean and needn't be a level. Weight in a distant band can pull a mark far out, and the centre too.", "The shares of the highest filled and the lowest empty state are means over any states that are degenerate with them. Those within 0.3 eV can differ, since a flatter band nearby can outweigh that state.", "The rest of the states lies in shells that aren't named, such as most elements' outer s, or in no orbital, as between the atoms.", "The remaining notes are on the crystal's structure and ground state.", "In a crystal of molecules, the gap in r²SCAN+rVV10 was typically 35 to 45% narrower than by G₀W₀ in our tests."], "caution": "Some of these results are doubtful; see the notes after them.", "structure": {"cell": {"a": 6.838, "b": 7.301, "c": 11.604, "alpha": 92.21, "beta": 83.98, "gamma": 64.09}, "sites": [["C", "2i", 0.0077, 0.1276, 0.2461], ["C", "2i", 0.0558, 0.2233, 0.436], ["C", "2i", 0.0998, 0.6439, 0.3293], ["C", "2i", 0.125, 0.309, 0.6261], ["C", "2i", 0.1386, 0.1625, 0.3192], ["C", "2i", 0.1564, 0.7456, 0.52], ["C", "2i", 0.1907, 0.567, 0.2036], ["C", "2i", 0.202, 0.8478, 0.7117], ["C", "2i", 0.2317, 0.6724, 0.4006], ["C", "2i", 0.2844, 0.7836, 0.5958], ["C", "2i", 0.4039, 0.1011, 0.9921], ["C", "2i", 0.4807, 0.2334, 0.9218], ["H", "2i", 0.07, 0.0777, 0.1549], ["H", "2i", 0.1831, 0.4155, 0.8672], ["H", "2i", 0.2173, 0.5104, 0.9943], ["H", "2i", 0.3011, 0.8766, 0.77], ["H", "2i", 0.3018, 0.1445, 0.2882], ["H", "2i", 0.2824, 0.0744, 0.9489], ["H", "2i", 0.3224, 0.1852, 0.077], ["H", "2i", 0.3627, 0.5187, 0.8668], ["H", "2i", 0.3989, 0.6387, 0.3659], ["H", "2i", 0.3968, 0.7396, 0.0371], ["H", "2i", 0.4476, 0.7618, 0.5613], ["H", "2i", 0.4483, 0.8365, 0.1667], ["O", "2i", 0.0614, 0.6263, 0.1278], ["O", "2i", 0.1871, 0.2535, 0.5071], ["O", "2i", 0.2645, 0.3184, 0.6791], ["O", "2i", 0.392, 0.4507, 0.1823], ["N", "2i", 0.2969, 0.4354, 0.9118]], "relaxed_in": "r²SCAN+rVV10", "starting_structure": "a measured one from the Crystallography Open Database"}, "values": {"filled_shells": {"C 2p": {"electrons_per_atom": 2.7, "centre_eV": -5.15, "lower_mark_eV": -9.9, "upper_mark_eV": -1.4}, "H 1s": {"electrons_per_atom": 0.6, "centre_eV": -5.88, "lower_mark_eV": -10.1, "upper_mark_eV": -2.9}, "O 2p": {"electrons_per_atom": 4.6, "centre_eV": -3.44, "lower_mark_eV": -7.8, "upper_mark_eV": -0.6}, "N 2p": {"electrons_per_atom": 3.9, "centre_eV": -7.13, "lower_mark_eV": -9.4, "upper_mark_eV": -3.7}}, "shares_within_0.3_eV_of_the_valence_band_top_percent": {"C 2p": 51, "O 2p": 47, "the rest": 1}, "shares_within_0.3_eV_of_the_conduction_band_bottom_percent": {"C 2p": 83, "O 2p": 14, "the rest": 3}, "shares_of_the_highest_filled_state_percent": {"C 2p": 67, "O 2p": 32, "the rest": 1}, "shares_of_the_lowest_empty_state_percent": {"C 2p": 84, "O 2p": 13, "the rest": 3}}, "ground_state": {"method": "r²SCAN+rVV10", "program": "our DFT code", "energy_above_hull_meV_per_atom": 171, "magnetic_order": "none"}, "notes_on_the_results": {"notes": ["What a shell has below the lowest energy that is counted, as in the 2s bands of N, O and F, is left out, so its count can be short. That limit may run through a band here, so the marks and centres of H 1s may depend on it.", "The remaining notes are on the crystal's structure and ground state.", "The crystal's relaxation moved far from the starting structure.", "Its volume ends 9% smaller than in the measured structure from which it began. The calculation leaves out thermal and zero-point expansion."]}, "run_times": {"this_property": ["Our DFT code, r²SCAN+rVV10 single point with density of states (58 atoms, 48 k-points, 405-point k-mesh for the density of states): 79 s on 16 vCPUs (AMD EPYC)."]}}